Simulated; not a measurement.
{"formula": "CsS3", "space_group": "P-1", "property": "band gap", "method": {"name": "HSE06, without phonons or spin–orbit coupling, but for the values that name the coupling", "program": "dft", "known_error": "In our tests on 150 semiconductors to which it gave 1 to 4 eV, HSE06 missed the measured gap by 0.3 eV on average, and was up to about 1 eV too narrow in ionic ones."}, "notes": ["HSE06's band edges were sought on its k-mesh, at points where the ground state's bands lie at or near their edges, and where its own levels pointed to a narrower gap. So a place that symmetry doesn't fix is usually taken from those bands, and is only rough.", "Coordinates of k are in the reciprocal axes of the conventional cell."], "structure": {"cell": {"a": 4.598, "b": 9.148, "c": 11.563, "alpha": 85.32, "beta": 84.54, "gamma": 89.32}, "sites": [["Cs", "2i", 0.0491, 0.3292, 0.403], ["Cs", "2i", 0.1024, 0.6957, 0.1128], ["S", "2i", 0.2015, 0.0097, 0.7082], ["S", "2i", 0.3598, 0.213, 0.133], ["S", "2i", 0.3604, 0.9677, 0.8712], ["S", "2i", 0.4163, 0.6078, 0.8322], ["S", "2i", 0.4702, 0.3479, 0.6468], ["S", "2i", 0.495, 0.1365, 0.5994]], "relaxed_in": "r²SCAN+rVV10", "starting_structure": "a measured one from the Crystallography Open Database"}, "values": {"band_gap_eV": 2.51, "gap_type": "indirect", "valence_top_at": "near k = (0.46, −0.38, 0.21)", "conduction_bottom_at": "zone-boundary point k = (0, 0.5, 0)", "least_direct_gap_eV": 2.72, "least_direct_gap_at": "Γ", "band_gap_with_spin_orbit_eV": 2.51}, "ground_state": {"method": "r²SCAN+rVV10", "program": "dft", "energy_above_hull_meV_per_atom": 0, "band_gap_eV": 1.78, "magnetic_order": "none"}, "notes_on_the_results": {"notes": ["Spin–orbit coupling doesn't change the gap in r²SCAN on this structure, and so is taken not to change HSE06's."]}, "run_times": {"this_property": ["HSE06 single point with band energies (16 atoms, 20 k-points, bands at 8 k-points): 19 s on 32 vCPUs (AMD EPYC).", "r²SCAN single point (16 atoms, 20 k-points): 10 s on 4 vCPUs (AMD EPYC).", "r²SCAN single point (16 atoms, 84 k-points): 10 s on 16 vCPUs (AMD EPYC).", "r²SCAN single point with band energies, 2 runs (16 atoms, 20 k-points): 10 s (bands at 30 k-points) and 15 s (bands at 98 k-points) on 16 vCPUs (AMD EPYC).", "r²SCAN single point with band energies (16 atoms, 20 k-points, bands at 15 k-points): 15 s on 4 vCPUs (AMD EPYC).", "r²SCAN+SOC single point with band energies (16 atoms, 20 k-points, with a search for the band edges over many further k-points): 19 s on 16 vCPUs (AMD EPYC).", "Together these used 26 vCPU-minutes.", "Of these, the runs added for a study of the band edges with spin–orbit coupling (methods run: r²SCAN, r²SCAN+SOC) used 16 vCPU-minutes.", "A calculation may also rest on runs that weren't added for it."]}}